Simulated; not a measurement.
{"step": "SiBrCl2* → SiBrCl* + Cl*", "face": "C54-TiSi₂(111)", "about": "Part of a network of reactions for the thermal atomic layer deposition of TiSi2 on itself. The slab was cut from the crystal at rev-vdW-DF2's lattice (a = 4.805, b = 8.267, c = 8.541 Å), and is 6.9 Å thick, with its lowest 42% of atoms held and Si outermost. In rev-vdW-DF2 it had the lowest surface energy of 26 endings of 9 low-index faces that aren't polar, each in its smallest cell, at chemical potentials midway between those of the film's equilibria with its two neighbouring solids. In rev-vdW-DF2's tests of this slab with Cl, CO and an adatom, a finer k-mesh than the energies' moved an energy of adsorption by up to 0.01 eV (1.1%), a wider cell (where the site was the same) by 0.006 eV (0.5%), and more held layers by 0.04 eV (3.5%), where the percentages are of those energies' mean size. The film is taken to be this form of the crystal, though it may grow in another, or be amorphous.", "method": "Plane-wave PAW DFT in our DFT code. rev-vdW-DF2 made the structures and vibrations, from starts that learned potentials proposed, and r²SCAN+rVV10, optB88-vdW and RPBE are single points on those structures. optB88-vdW is close kin to rev-vdW-DF2, so their agreement shows little, and RPBE has no dispersion, so it binds large fragments too weakly. A star marks what is adsorbed. Each fragment is alone in its cell on a clean face, where a film that grows is crowded and rough. Energies are electronic, with no zero-point energy unless they say so. The slab is Ti24Si48, with its lowest 30 atoms held, in a cell of 1.36 nm² by 22.5 Å, with a dipole correction. Its k-mesh is 2×2 shifted for structures and 3×3 for energies, which are extrapolated from a Gaussian smearing of 0.2 eV. Each energy had a search for lower electronic states. rev-vdW-DF2's also tested for a magnet, and the other methods have spin only where it found one. Wavenumbers are with the slab held still, so by the reduced mass the stretch of a bond to one of its atoms is too low, by up to about half where that atom is much the lighter. Reactants and products are each at their lowest found, and apart, from runs that aren't among those timed here. Atoms count as bonded within 1.22 times the sum of their covalent radii plus 0.1 Å, and hollows of different stacking aren't told apart.", "search": "The learned potential PET-MAD began 18 scans and 40 guesses with the bonds half made, and refined the lowest, which it also tried at 24 other places. Another learned potential climbed from 32 copies of the lowest tops. DFT tried 4 of the lowest paths, and a lower one may exist. Moves between sites and conformers are taken to be faster than the step. One calculator jumped between all these structures, which is the likely cause of any warning on its trajectory's energy.", "known_errors": ["Against 15 barriers of small molecules on Ru, Rh, Ir and NiAl, derived from measurements (three are those of functionals that match molecular beams, one of them RPBE), the mean absolute error was 0.41 eV (46% of the mean size) in rev-vdW-DF2, 0.50 (55%) in r²SCAN+rVV10, 0.35 (39%) in optB88-vdW and 0.16 (18%) in RPBE. On average rev-vdW-DF2 put the 7 from the gas 0.56 eV (77%) too low, the 5 splittings on the surface 0.29 eV (31%) too low and the 3 recombinations 0.28 eV (22%) too high. In rev-vdW-DF2, 29 differences between them of over 0.2 eV (0.87 on average) were 58% off, and 86% had the right sign. So rev-vdW-DF2 missed our pass mark (0.2 eV and 25%, with differences under 50% off and 85% right in sign). RPBE met it. Trends between faces are barely tested. No measured case had a halogen, a precursor or a large ligand, or was on Mo or a silicide.", "A random 162 steps were searched again on PET-MAD alone, about three times as hard and from another seed. In rev-vdW-DF2 its top was over 0.1 eV lower (about 14% of a typical barrier) in 24, and that much higher in 11. Only 10 of the lower ones were converged saddles that lead to the products, and those were at most 0.5 eV lower.", "As a test of the program alone, VASP made r²SCAN+rVV10 single points on the same structures for 1099 steps of smaller fragments without spin. Its barriers differed from our DFT code's by a mean 0.004 eV (0.6% of their mean size), and by at most 0.03."], "outcome": "The top is a saddle that was converged on DFT's forces, with a negative curvature along its mode. DFT relaxations from its two sides gave the structures before and after it. Those could stop at 0.05 eV/Å, so either may be a shelf and no true minimum.", "top_above_the_reactants_eV": {"rev-vdW-DF2": 0.2, "r²SCAN+rVV10": 0.23, "optB88-vdW": 0.21, "RPBE": 0.14, "range": "0.09 eV, 46% of their mean size (0.03 eV without RPBE)"}, "reaction_energy_eV": {"rev-vdW-DF2": 0.08, "r²SCAN+rVV10": 0.08, "optB88-vdW": 0.13, "RPBE": 0.09, "range": "0.05 eV, of values near zero (0.05 eV without RPBE)", "signs": "agree"}, "rates": {"about": "By transition-state theory, at kT/h over the highest in free energy of the top and the two sides, with no tunnelling, diffusion or count of equivalent paths. Where two fragments meet, a constant is per site, and is to be multiplied by both coverages. The adsorbate's atoms vibrate harmonically on a rigid slab, with imaginary modes and those under 50 cm⁻¹ raised to that, which understates the entropy of what is loosely bound.", "°C": [200, 300, 400], "forward": {"rev-vdW-DF2_zero_point_change_to_the_top_eV": -0.01, "rev-vdW-DF2_prefactor_over_the_top_at_300_°C_per_s": "3.7e+12", "log10_rate_constant_per_s": {"rev-vdW-DF2": [10.6, 10.9, 11.2], "r²SCAN+rVV10": [10.3, 10.7, 11.0], "optB88-vdW": [10.5, 10.9, 11.1], "RPBE": [11.2, 11.4, 11.6], "range": [0.9, 0.7, 0.6], "range_without_RPBE": [0.3, 0.2, 0.2]}}, "backward": {"rev-vdW-DF2_zero_point_change_to_the_top_eV": 0.0, "rev-vdW-DF2_prefactor_over_the_top_at_300_°C_per_s": "2.3e+12", "log10_rate_constant_per_s": {"rev-vdW-DF2": [11.1, 11.3, 11.5], "r²SCAN+rVV10": [10.8, 11.1, 11.3], "optB88-vdW": [11.5, 11.7, 11.8], "RPBE": [11.8, 11.9, 12.0], "range": [1.0, 0.8, 0.7], "range_without_RPBE": [0.7, 0.6, 0.5]}}}, "in_rev-vdW-DF2": {"apart": {"SiBrCl2*": "Si to 1 Si and 1 Ti", "Cl*": "Cl to 1 Si and 1 Ti", "SiBrCl*": "Si to 2 Si and 1 Ti"}, "along_the_path": {"before": {"eV_against_the_top_on_the_structures_mesh": -0.18, "parting_Cl1–Si2_Å": 2.13, "bonded": "Si to 1 Si and 1 Ti"}, "top": {"eV_against_the_top_on_the_structures_mesh": 0.0, "parting_Cl1–Si2_Å": 2.85, "bonded": "Cl to 1 Si; Si to 1 Si and 1 Ti"}, "after": {"eV_against_the_top_on_the_structures_mesh": -0.02, "parting_Cl1–Si2_Å": 3.31, "bonded": "Cl to 1 Si; Si to 1 Si and 1 Ti"}}, "at_the_top": {"bonds_to_the_slab_Å": {"Cl1–Si(s)": [2.2], "Si2–Ti(s)": [2.48], "Si2–Si(s)": [2.61]}, "own_bonds_Å": {"Si2–Cl3": 2.09, "Si2–Br4": 2.26}, "bader_charge_e": -0.83, "bader_charges_e": {"Cl1": -0.7, "Si2": 1.23, "Cl3": -0.73, "Br4": -0.62}, "work_function_eV": {"clean": 4.68, "with_it": 5.1}, "d_band_centre_of_the_bonded_atoms_when_clean_eV": 1.13, "largest_move_of_a_slab_atom_Å": 0.27, "wavenumbers_cm-1": "55i 27 38 53 83 100 113 165 190 268 412 486", "structure_Å": "Cl1 0.00 0.00 2.30; Si2 -1.86 -2.00 1.48; Cl3 -3.26 -1.08 2.72; Br4 -0.96 -3.60 2.79; Si(s) -0.44 0.31 0.16; Ti(s) -1.77 -1.69 -0.98; Si(s) -3.43 -3.45 -0.02"}}, "run_times": ["a search for a fragment's poses with the learned potential PET-MAD (76 atoms): 382 s on 16 vCPUs (AMD EPYC).", "a search for a step's saddles with the learned potential PET-MAD (76 atoms): 439 s on 16 vCPUs (AMD EPYC).", "rev-vdW-DF2 search for a saddle and its ends in our DFT code, with the learned potential PET-MAD choosing the steps, 2 runs (76 atoms): 261 to 532 s each on 16 vCPUs (AMD EPYC).", "rev-vdW-DF2 relaxation of a slab in our DFT code (72 atoms): 25 s on 16 vCPUs (AMD EPYC).", "rev-vdW-DF2 single point on a slab in our DFT code, with a search for lower electronic states, 3 runs (72 to 76 atoms): 15 to 251 s each on 16 vCPUs (AMD EPYC).", "r²SCAN+rVV10 single point on a slab in our DFT code, with a search for lower electronic states, 2 runs (72 to 76 atoms): 68 to 118 s each on 16 vCPUs (AMD EPYC).", "optB88-vdW single point on a slab in our DFT code, with a search for lower electronic states, 2 runs (72 to 76 atoms): 23 to 38 s each on 16 vCPUs (AMD EPYC).", "RPBE single point on a slab in our DFT code, with a search for lower electronic states, 2 runs (72 to 76 atoms): 28 to 31 s each on 16 vCPUs (AMD EPYC).", "searches for saddles and their ends with a learned potential, and not DFT (76 atoms): 14 s on one shared H100.", "rev-vdW-DF2 force constants of an adsorbate by finite differences in our DFT code (76 atoms): 294 s on 16 vCPUs (AMD EPYC)."]}